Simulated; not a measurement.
{"formula": "AgSbF6", "space_group": "P4_2/mcm", "property": "refractive index and optical absorption", "method": {"name": "r²SCAN by independent particles, moved to HSE06's gap, without excitons, local fields, phonons or spin–orbit coupling", "program": "dft", "known_error": "In our tests on 54 crystals with direct gaps over 1.2 eV, it missed the refractive index measured below the gap by 3% on average, while Abbe numbers were about a quarter too high, and absorption near the edge was often only half the measured."}, "notes": ["If p, d or f levels of Sb form a band edge, spin–orbit coupling mixes them, which can brighten a weak or forbidden transition, though not one that parity forbids, and can shrink the spread between polarisations.", "The onsets share the error of HSE06's gap. In our tests on 80 compounds of Cu or Ag, HSE06 missed the measured gap by 0.35 eV on average, and was usually too narrow.", "The remaining notes are on the crystal's structure and ground state.", "r²SCAN puts Cu's and Ag's filled d levels too high, so such a compound's gap is typically 1 to 2 eV too narrow, and can close."], "caution": "Some of these results are doubtful; see the notes after them.", "structure": {"cell": {"a": 4.993, "c": 9.352}, "sites": [["Ag", "2b", 0, 0, 0.25], ["Sb", "2c", 0.5, 0.5, 0], ["F", "4i", 0.2308, 0.2308, 0], ["F", "8o", 0.3083, 0.3083, 0.3579]], "relaxed_in": "r²SCAN", "starting_structure": "a calculated one from the Open Quantum Materials Database"}, "values": {"refractive_index_at_long_wavelengths": 1.53, "electronic_permittivity": 2.34, "refractive_index_at_589_nm": 1.55, "refractive_index_at_589_nm_by_polarisation": {"across c": 1.55, "along c": 1.54}, "birefringence_at_long_wavelengths": 0.011, "birefringence_at_589_nm": 0.012, "abbe_number": 44, "onset_of_direct_absorption_at_1_per_μm_eV": 4.13, "onset_above_band_gap_eV": 0.43, "onset_of_direct_absorption_at_10_per_μm_eV": 5.54, "direct_absorption_at_589_nm_per_μm": 0, "efficiency_of_an_ideal_solar_cell_0.5_μm_thick_by_direct_absorption_percent": 0.0}, "ground_state": {"method": "r²SCAN", "program": "dft", "energy_above_hull_meV_per_atom": 0, "magnetic_order": "none"}, "notes_on_the_results": {"notes": ["Every transition is moved up by 1.48 eV, which makes the least direct gap 3.91 eV, as in HSE06. The band gap in HSE06 is 3.70 eV, and without phonons nothing is absorbed between the two.", "The transition across r²SCAN's least direct gap, at Γ, is forbidden or nearly so: its Kane energy 2|p|²/m is under 0.01 eV. The first transition at that point whose mean Kane energy is 1 eV or more lies 3.05 eV higher.", "Some polarisation reaches 1 per μm at 4.02 eV, and at 4.19 eV all of them do, a spread of 0.17 eV. By axis, it is first reached at 4.19 eV across c and 4.02 eV along c.", "Up to 11 eV, the mean ε₂, smoothed by 0.1 eV, has peaks of 1.3 at 6.0 eV, 0.69 at 8.6 eV and 1.4 at 10.5 eV.", "Spin–orbit coupling, which is left out, narrows the least direct gap by 0.19 eV, and may move the onsets by as much."]}, "run_times": {"this_property": ["HSE06 single point with band energies (16 atoms, 75 k-points, bands at 5 k-points): 17 s on 16 vCPUs (AMD EPYC).", "r²SCAN single point with independent-particle optics (16 atoms, 64 k-points, 126 bands, k·p interpolation between the k-points): 54 s on 4 vCPUs (Intel Xeon).", "r²SCAN single point with independent-particle optics (16 atoms, 64 k-points, 1 k-point for the optics, 24 empty bands): 15 s on 4 vCPUs (Intel Xeon).", "Together these used 9.1 vCPU-minutes."]}}